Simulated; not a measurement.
{"formula": "PbFe2F8", "space_group": "I-42m", "property": "band gap", "method": {"name": "HSE06, without phonons or spin–orbit coupling, but for the values that name the coupling", "program": "dft", "known_error": "In our tests on 44 magnetic insulators of 3d metals, HSE06 missed the measured gap, mostly an edge of absorption, by 0.7 eV on average, and was usually too wide."}, "notes": ["HSE06's band edges were sought on its k-mesh, at points where the ground state's bands lie at or near their edges, and where its own levels pointed to a narrower gap. So a place that symmetry doesn't fix is usually taken from those bands, and is only rough.", "Excitations within a partly filled d shell can absorb light far below this gap.", "That is with the moments along c, and is only an estimate, since a magnet's band edges may be other states in the two methods.", "Coordinates of k are in the reciprocal axes of the conventional cell.", "The remaining notes are on the crystal's structure and ground state.", "r²SCAN+U can choose the wrong magnetic order, or give one to a crystal that really has none."], "structure": {"cell": {"a": 4.79, "c": 12.929}, "sites": [["Pb", "2a", 0, 0, 0], ["Fe", "4e", 0, 0, 0.3071], ["F", "8i", 0.1954, 0.1954, 0.4097], ["F", "8i", 0.2069, 0.2069, 0.1985]], "relaxed_in": "r²SCAN+U (U = 2.5 eV on Fe)", "starting_structure": "a calculated one from the Open Quantum Materials Database"}, "values": {"band_gap_eV": 4.18, "gap_type": "indirect", "valence_top_at": "near k = (0.54, 0.05, 0.01)", "conduction_bottom_at": "zone-boundary point k = (0.5, 0.5, 0)", "least_direct_gap_eV": 4.23, "least_direct_gap_at": "near k = (0.43, 0.08, 0.97)", "band_gap_with_spin_orbit_eV": 4.16, "sizes_of_the_largest_moments_within_atomic_spheres_μB": {"Fe": 4.06, "F": 0.12}}, "ground_state": {"method": "r²SCAN+U", "program": "dft", "energy_above_hull_meV_per_atom": 30, "band_gap_eV": 3.11, "band_gap_with_spin_orbit_eV": 3.09, "magnetic_order": "antiferromagnetic"}, "notes_on_the_results": {"notes": ["The gap with spin–orbit coupling is HSE06's, less the 0.02 eV that the coupling takes from the gap in r²SCAN+U on this structure.", "The remaining notes are on the crystal's structure and ground state.", "The crystal's relaxation began in space group I-4 with 11 atoms in the primitive cell, and ended within 0.03 Å of the higher symmetry of space group I-42m."]}, "run_times": {"this_property": ["HSE06 single point with band energies (11 atoms, 32 k-points, bands at 4 k-points, spin-polarised): 58 s on 16 vCPUs (Intel Xeon)."]}}